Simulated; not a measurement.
{"formula": "Hf2NbRh5", "space_group": "Pbam", "property": "electric field gradients and quadrupole couplings", "method": {"name": "r²SCAN", "program": "dft", "known_error": "In our tests on 74 crystals, 83 quadrupole couplings of various elements lay typically 10% from the measured ones, and within 25% four times in five, though small ones can be far off."}, "notes": ["The gradients are for atoms at rest. Vzz is the tensor's principal value of largest size. A coupling is the size of eQVzz/h, for the isotope's tabulated quadrupole moment Q (Stone, IAEA, INDC(NDS)-0833, 2021). A site's number counts its element's sites in the structure's order.", "Spin–orbit coupling is left out, which can move the gradients at and beside Hf. In our tests it moved some heavy elements' by next to nothing, and Bi's in Bi₂Se₃ by over half."], "caution": "Some of these results are doubtful; see the notes after them.", "structure": {"cell": {"a": 5.545, "b": 10.817, "c": 4.238}, "sites": [["Hf", "4g", 0.1606, 0.354, 0], ["Nb", "2b", 0, 0, 0.5], ["Rh", "2d", 0, 0.5, 0.5], ["Rh", "4g", 0.1813, 0.1037, 0], ["Rh", "4h", 0.093, 0.7613, 0.5]], "relaxed_in": "r²SCAN", "starting_structure": "a guess, made by putting other elements into another crystal's structure, and relaxing or resizing it with learned potentials"}, "values": {"sites": {"Hf": {"Vzz_1e21_V_per_m2": -3.35, "asymmetry": 0.4, "isotope": "177Hf", "quadrupole_coupling_size_MHz": 273, "highest_NQR_line_MHz": 57.6}, "Nb": {"Vzz_1e21_V_per_m2": 5.31, "asymmetry": 0.6, "Vzz_axis": "along a (towards a neighbouring Rh)", "isotope": "93Nb", "quadrupole_coupling_size_MHz": 41.1, "highest_NQR_line_MHz": 6.64}, "Rh1": {"Vzz_1e21_V_per_m2": -7.29, "asymmetry": 0.25}, "Rh2": {"Vzz_1e21_V_per_m2": 2.02, "asymmetry": 0.44}, "Rh3": {"Vzz_1e21_V_per_m2": -7.33, "asymmetry": 0.26}}}, "ground_state": {"method": "r²SCAN", "program": "dft", "energy_above_hull_meV_per_atom": 0, "magnetic_order": "none"}, "notes_on_the_results": {"notes": ["By Löwdin's projections, Nb's d orbitals hold 4.03 electrons, and dxy + dx²−y² − (dxz + dyz)/2 − dz² is +0.09, with z along the axis of Vzz. These counts move charge from anions to cations, so they compare only between sites with like neighbours, and to about 0.03 electron. A positive imbalance makes Vzz more positive, but uneven p orbitals, which aren't counted, often outweigh it.", "At Hf, Rh1, Rh2 and Rh3, a coarser mesh of k-points may change the gradient by up to a quarter, or by 0.04 × 10²¹ V/m² where it is small."]}, "run_times": {"this_property": ["r²SCAN single point with electric field gradients, 2 runs (16 atoms): 39 s (378 k-points) and 75 s (780 k-points) on 16 vCPUs (Intel Xeon).", "r²SCAN single point (16 atoms, 378 k-points): 49 s on 16 vCPUs (Intel Xeon).", "Together these used 43 vCPU-minutes."]}}